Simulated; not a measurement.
{"series": "Capture at the levels of N_Al in wurtzite AlN", "what_changes": "the charge", "about": "These values are gathered from the members' own records, and the series may have further members that aren't given here. A pair of members is compared in the methods that have both. The methods disagree on it if two put it in opposite orders, each by more than any stated margin, and it's otherwise too close to tell if one is within that margin. Signs are counted likewise. A percentage is null where the mean size is within the margin. Agreement between methods doesn't show that they're right.", "quantities": [{"quantity": "the level above the valence band, in eV", "methods_and_checks": ["DFT, in supercells of 120 to 224 sites, with the screened hybrid HSE06, r²SCAN with 1/ε∞ of exact exchange (DD-r²SCAN), the middle-range hybrid HISS and plain r²SCAN. Each has its own band edges and its own curves, along the line between the two charges' minima. A small v is a vacancy. HSE06's levels passed their lab check, missing 55 measured ones, mostly in Si, Ge and GaN, by 0.13 eV on average (10% of the gap), while HISS's and r²SCAN's failed it. HSE06's differences within a host missed by 0.14 eV, nearly their own mean size, its only three in oxides were about 0.4 eV too shallow, and no gate oxide or silicon nitride was checked."], "members": [{"member": "(+2/+1)", "note": "Its own record has further notes.", "HSE06": 1.31, "DD-r²SCAN": 1.59, "HISS": 1.62, "r²SCAN": 0.61}, {"member": "(+1/0)", "note": "Its own record has further notes.", "HSE06": 2.24, "DD-r²SCAN": 2.75, "HISS": 2.71, "r²SCAN": 1.73}, {"member": "(-1/-2)", "note": "Its own record has further notes.", "HSE06": 3.4, "DD-r²SCAN": 3.62, "HISS": 3.68, "r²SCAN": 2.72}, {"member": "(-2/-3)", "note": "Its own record has further notes.", "HSE06": 4.12, "DD-r²SCAN": 4.67, "HISS": 4.62, "r²SCAN": 3.56}, {"member": "(-3/-4)", "note": "Its own record has further notes.", "HSE06": 5.1, "DD-r²SCAN": 5.66, "HISS": 5.59, "r²SCAN": 4.56}], "agreement": {"margin": 0.03, "all methods": {"on_each_member's_sign": {"agree": 5, "disagree": 0}, "on_each_pair's_order": {"agree": 10, "disagree": 0}}, "DD-r²SCAN against HSE06": {"on_each_member's_sign": {"agree": 5, "disagree": 0}, "on_each_pair's_order": {"agree": 10, "disagree": 0}, "mean_difference": 0.424, "mean_absolute_difference_as_percent_of_the_mean_size": 13.1, "mean_absolute_difference_in_changes_between_members_as_percent_of_their_mean_size": 10.0}, "HISS against HSE06": {"on_each_member's_sign": {"agree": 5, "disagree": 0}, "on_each_pair's_order": {"agree": 10, "disagree": 0}, "mean_difference": 0.41, "mean_absolute_difference_as_percent_of_the_mean_size": 12.7, "mean_absolute_difference_in_changes_between_members_as_percent_of_their_mean_size": 6.6}, "r²SCAN against HSE06": {"on_each_member's_sign": {"agree": 5, "disagree": 0}, "on_each_pair's_order": {"agree": 10, "disagree": 0}, "mean_difference": -0.598, "mean_absolute_difference_as_percent_of_the_mean_size": 18.5, "mean_absolute_difference_in_changes_between_members_as_percent_of_their_mean_size": 5.5}}}, {"quantity": "the mean of the two charges' relaxation energies, in eV", "methods_and_checks": ["DFT, in supercells of 120 to 224 sites, with the screened hybrid HSE06, r²SCAN with 1/ε∞ of exact exchange (DD-r²SCAN), the middle-range hybrid HISS and plain r²SCAN. Each has its own band edges and its own curves, along the line between the two charges' minima. A small v is a vacancy. These missed their lab check: 20 in HSE06, mostly in GaN, were too large by 0.17 eV on average (53% of their mean), as an offset and not a factor, though changes within a host were good to 28%."], "members": [{"member": "(+2/+1)", "note": "Its own record has further notes.", "HSE06": 1.82, "DD-r²SCAN": 1.96, "HISS": 2.24, "r²SCAN": 1.5}, {"member": "(+1/0)", "note": "Its own record has further notes.", "HSE06": 1.22, "DD-r²SCAN": 1.3, "HISS": 1.35, "r²SCAN": 1.16}, {"member": "(-1/-2)", "note": "Its own record has further notes. HSE06's, DD-r²SCAN's, HISS's and r²SCAN's rest on an extended curve.", "HSE06": 2.74, "DD-r²SCAN": 2.71, "HISS": 3.08, "r²SCAN": 2.32}, {"member": "(-2/-3)", "note": "Its own record has further notes.", "HSE06": 1.42, "DD-r²SCAN": 1.53, "HISS": 1.62, "r²SCAN": 1.29}, {"member": "(-3/-4)", "note": "Its own record has further notes.", "HSE06": 1.38, "DD-r²SCAN": 1.47, "HISS": 1.54, "r²SCAN": 1.27}], "agreement": {"margin": 0.03, "all methods": {"on_each_member's_sign": {"agree": 5, "disagree": 0}, "on_each_pair's_order": {"agree": 9, "disagree": 0}}, "DD-r²SCAN against HSE06": {"on_each_member's_sign": {"agree": 5, "disagree": 0}, "on_each_pair's_order": {"agree": 10, "disagree": 0}, "mean_difference": 0.078, "mean_absolute_difference_as_percent_of_the_mean_size": 5.2, "mean_absolute_difference_in_changes_between_members_as_percent_of_their_mean_size": 10.6}, "HISS against HSE06": {"on_each_member's_sign": {"agree": 5, "disagree": 0}, "on_each_pair's_order": {"agree": 10, "disagree": 0}, "mean_difference": 0.25, "mean_absolute_difference_as_percent_of_the_mean_size": 14.6, "mean_absolute_difference_in_changes_between_members_as_percent_of_their_mean_size": 21.8}, "r²SCAN against HSE06": {"on_each_member's_sign": {"agree": 5, "disagree": 0}, "on_each_pair's_order": {"agree": 9, "disagree": 0}, "mean_difference": -0.208, "mean_absolute_difference_as_percent_of_the_mean_size": 12.1, "mean_absolute_difference_in_changes_between_members_as_percent_of_their_mean_size": 26.7}}}, {"quantity": "the classical barrier to capturing an electron, in eV, where the level is in the gap and the curves give one under 2.5", "methods_and_checks": ["DFT, in supercells of 120 to 224 sites, with the screened hybrid HSE06, r²SCAN with 1/ε∞ of exact exchange (DD-r²SCAN), the middle-range hybrid HISS and plain r²SCAN. Each has its own band edges and its own curves, along the line between the two charges' minima. A small v is a vacancy. These missed their lab check: half of 16 in HSE06 were 0.12 to 2.3 eV where the measured activation energy is under 0.09, so a high one doesn't show that the real capture is slow."], "members": [{"member": "(+2/+1)", "note": "Its own record has further notes. HSE06's is not found, as the level stops moving."}, {"member": "(+1/0)", "note": "Its own record has further notes. HSE06's is not found, as the level stops moving."}, {"member": "(-1/-2)", "note": "Its own record has further notes. HISS's rests on an extended curve."}, {"member": "(-2/-3)", "note": "Its own record has further notes.", "HSE06": 0.0, "DD-r²SCAN": 0.03, "HISS": 0.02, "r²SCAN": 0.01}, {"member": "(-3/-4)", "note": "Its own record has further notes.", "DD-r²SCAN": 0.05, "HISS": 0.06}]}, {"quantity": "the classical barrier to capturing a hole, in eV, where the level is in the gap and the curves give one under 2.5", "methods_and_checks": ["DFT, in supercells of 120 to 224 sites, with the screened hybrid HSE06, r²SCAN with 1/ε∞ of exact exchange (DD-r²SCAN), the middle-range hybrid HISS and plain r²SCAN. Each has its own band edges and its own curves, along the line between the two charges' minima. A small v is a vacancy. These missed their lab check: half of 16 in HSE06 were 0.12 to 2.3 eV where the measured activation energy is under 0.09, so a high one doesn't show that the real capture is slow."], "members": [{"member": "(+2/+1)", "note": "Its own record has further notes.", "HSE06": 0.04, "HISS": 0.07, "r²SCAN": 0.01}, {"member": "(+1/0)", "note": "Its own record has further notes. HSE06's is 0.1 to 0.3, by where the extension begins. HISS's and r²SCAN's rest on an extended curve.", "r²SCAN": 0.0}, {"member": "(-1/-2)", "note": "Its own record has further notes. HSE06's is not found, as the level stops moving. HISS's rests on an extended curve."}, {"member": "(-2/-3)", "note": "Its own record has further notes. HSE06's is not found, as too few points count."}, {"member": "(-3/-4)", "note": "Its own record has further notes. HSE06's is over 2.5."}]}]}